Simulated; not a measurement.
{"formula": "Cs2PbZn2S4", "space_group": "C2/m", "property": "refractive index and optical absorption", "method": {"name": "r²SCAN+rVV10 by independent particles, moved to HSE06's gap, without excitons, local fields, phonons or spin–orbit coupling", "program": "dft", "known_error": "In our tests on 54 crystals with direct gaps over 1.2 eV, it missed the refractive index measured below the gap by 3% on average, while Abbe numbers were about a quarter too high, and absorption near the edge was often only half the measured."}, "notes": ["If p, d or f levels of Pb form a band edge, spin–orbit coupling mixes them, which can brighten a weak or forbidden transition, though not one that parity forbids, and can shrink the spread between polarisations.", "The onsets share the error of HSE06's gap. In our tests on 56 compounds of Tl, Pb or Bi, HSE06 without spin–orbit coupling missed the measured gap by 0.5 eV on average, and was usually too wide.", "Coordinates of k are in the reciprocal axes of the conventional cell.", "The remaining notes are on the crystal's structure and ground state.", "Without spin–orbit coupling, the gap in r²SCAN+rVV10 of a compound of Pb, Bi or Po can be far wider than the real one, as it is in PbTe and Bi₂Te₃.", "With spin–orbit coupling a gap in r²SCAN+rVV10 is usually too narrow, so it needn't be nearer the real one than the gap without."], "caution": "Some of these results are doubtful; see the notes after them.", "values": {"refractive_index_at_long_wavelengths": 2.33, "electronic_permittivity": 5.41, "refractive_index_at_589_nm": 2.46, "refractive_index_at_589_nm_by_polarisation": {"at 31° from c": 2.39, "along b": 2.47, "at 11° from a": 2.52}, "birefringence_at_long_wavelengths": 0.107, "birefringence_at_589_nm": 0.131, "abbe_number": null, "onset_of_direct_absorption_at_1_per_μm_eV": 3.08, "onset_above_band_gap_eV": 0.77, "onset_of_direct_absorption_at_10_per_μm_eV": 3.83, "direct_absorption_at_589_nm_per_μm": 0, "efficiency_of_an_ideal_solar_cell_0.5_μm_thick_by_direct_absorption_percent": 3.5}, "structure": {"cell": {"a": 15.822, "b": 4.065, "c": 8.074, "beta": 109.73}, "sites": [["Cs", "4i", 0.131, 0, 0.5333], ["Pb", "2a", 0, 0, 0], ["Zn", "4i", 0.3277, 0, 0.0293], ["S", "4i", 0.2054, 0, 0.1472], ["S", "4i", 0.4677, 0, 0.2342]], "relaxed_in": "r²SCAN+rVV10", "starting_structure": "a calculated one from the Alexandria database"}, "ground_state": {"method": "r²SCAN+rVV10", "program": "dft", "energy_above_hull_meV_per_atom": 21, "magnetic_order": "none"}, "notes_on_the_results": {"notes": ["Every transition is moved up by 0.48 eV, which makes the least direct gap 2.60 eV, as in HSE06. The band gap in HSE06 is 2.31 eV, and without phonons nothing is absorbed between the two.", "The transition across r²SCAN+rVV10's least direct gap, at a point near k = (0, 0.11, 0.47), is forbidden or nearly so: its Kane energy 2|p|²/m is under 0.01 eV. The first transition at that point whose mean Kane energy is 1 eV or more lies 1.89 eV higher.", "Direct absorption that is under 1 per μm, but can still matter in a thick piece, begins at the least direct gap of 2.60 eV.", "Some polarisation reaches 1 per μm at 2.94 eV, and at 3.17 eV all of them do, a spread of 0.23 eV. The first polarisation lies at 32° from c and the last at 25° from c, 57° apart.", "Up to 10 eV, the mean ε₂, smoothed by 0.1 eV, has peaks of 11 at 4.8 eV and 6.3 at 7.9 eV.", "The mean index rises by 0.1171 from 656 to 486 nm, for an Abbe number of 12.5, which doesn't count, since the crystal absorbs at or near those wavelengths.", "Sunlight (AM1.5G) offers 8.8 mA/cm² above the band gap of 2.31 eV, of which a film 500 nm thick on a mirror, with no reflection at its front, absorbs 1.9 by direct transitions. With only the radiative loss of a perfect absorber with that gap, a film's efficiency would be 3.5%.", "Spin–orbit coupling, which is left out, narrows the least direct gap by 0.21 eV, and may move the onsets by as much."]}, "run_times": {"this_property": ["HSE06 single point with band energies (9 atoms, 36 k-points, bands at 4 k-points): 15 s on 16 vCPUs (Intel Xeon).", "r²SCAN+rVV10 single point with independent-particle optics (9 atoms, 80 k-points, 85 bands, k·p interpolation between the k-points): 36 s on 4 vCPUs (AMD EPYC).", "r²SCAN+rVV10 single point with independent-particle optics (9 atoms, 80 k-points, 1 k-point for the optics, 17 empty bands): 22 s on 4 vCPUs (AMD EPYC).", "Together these used 7.9 vCPU-minutes."]}}